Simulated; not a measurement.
{"property": "capture of carriers at a defect's level", "host": "4H-SiC", "formula": "SiC", "space_group": "P6_3mc", "defect": "Sc on a site of Si next to an interstitial H", "symbol": "Sc_Si–H_i", "level": "(-1/-2)", "lies_on": "the quasi-cubic site of Si", "method": "Every value is calculated by DFT, and not measured, in our plane-wave PAW DFT code. Each is under its method's name: the screened hybrid HSE06; DD-r²SCAN, which is r²SCAN with a share of 1/ε∞ = 0.151 of unscreened exact exchange; the middle-range hybrid HISS; or plain r²SCAN, whose gap is too narrow. The cell has 160 sites, on r²SCAN's lattice, with a shifted 2×2×2 k-mesh and smooth cutoffs centred on 480 eV (HSE06 and HISS) and 510 eV (DD-r²SCAN and r²SCAN). Each charge's start came from a search of many sites, shapes and spins in r²SCAN and HSE06, on an earlier build. HSE06 relaxed those starts. To find two states that a downhill path joins, one charge's structure is then given the other charge and relaxed. Each method relaxed both states at those spins, and followed each along the line through the minima, with closed shells kept unpolarised. Lower electronic states were searched for at both minima's structures, and not at the other points. The points take a looser SCF tolerance than the default, which moved a test's energy by under 0.2 meV. Where the carrier leaves its orbital on the defect, the difference of the two curves is extended as a straight line. Levels have Kumagai and Oba's correction (Phys. Rev. B 89, 195205), and count from that method's own band edges. The ions beyond the cell are added, as a second vibration that a point charge displaces, to the relaxation energies, Huang–Rhys factors, light, barriers and cross-sections. Cross-sections follow Alkauskas, Yan and Van de Walle (Phys. Rev. B 90, 075202), on each method's anharmonic curves. All take HSE06's electron–phonon coupling with the bands within 26 meV of the edge, uncorrected for the cell's charge, and a point charge's Sommerfeld factor at HSE06's harmonic mean mass. That analysis is by our own code. There is no spin–orbit coupling, dispersion term, vibrational entropy or narrowing of the gap by vibrations.", "lab_check": {"result": "This kind missed most of the marks that were set before it was compared with measurements. Only its levels passed. The figures are HSE06's, mostly for Si, Ge and GaN, and no gate oxide or silicon nitride was checked.", "levels": "Passed in HSE06 and DD-r²SCAN, and missed in the other two. 55 of 57 were found, and missed by 0.13 eV on average (10% of the gap), and by up to 0.67. DD-r²SCAN's missed by 0.13, HISS's by 0.18 and r²SCAN's by 0.28. Differences within a host missed by 0.14 eV, which is 90% of their mean size, though those over 0.2 eV had the right sign in 93% of pairs. The only three in oxides (Ga₂O₃ and ZnO) were all about 0.4 eV too shallow (34 to 71% of their depth). HSE06's gaps of GaN and AlN are 8% too narrow, and the other hybrids' 5 to 16% too wide. Oxides' gaps may be further off.", "relaxation_energies": "Missed. 20 were too large by 0.17 eV on average (53% of the measured mean), as an offset and not a factor, and the other hybrids' were larger still. In GaN about 0.07 eV of that comes from how the measured ones are defined. Changes within a host were good to 28%, and those over 0.1 eV had the right sign in 96% of pairs. Ten phonon energies were 37% too low, largely as they leave out the ions beyond the cell.", "light": "Missed. All 16 energies were too low, by 0.45 eV on average (17%; DD-r²SCAN's missed by 12% and HISS's by 11%) and by up to 1.3 in ZnO, though changes over 0.2 eV within a host all had the right sign. Ten widths in GaN were within 11% on average, but their order was unreliable.", "cross_sections": "Missed badly. 30 of 44 got a value. The 16 that release under three times their relaxation energy were off by a median factor of 10, and by up to 10⁵. The other 14 were off by a median factor of about 6,000, and by up to 10¹⁰ or more, nearly all too low, as were all 7 at attractive centres.", "barriers": "Missed. The cross-sections' own had a value for only 11, which missed by 0.02 eV on average, or as much as their size. Of the 16 classical barriers on the curves, 8 were under 0.1 eV, and the rest were 0.12 to 2.3 eV. So a high barrier or a small cross-section here doesn't show that the real capture is slow."}, "known_error": "A random sample, of 69 levels of 25 defects, was repeated in HSE06 in a cell about twice as large, at one k-point. In gaps over 2 eV the levels moved by 0.3% of the gap on average, the relaxation energies by 1.5% of their mean and the barriers by 5% of theirs. In narrower gaps those were 1.3%, 7% and 27%, the last mostly in a few cases. Cross-sections typically moved under twofold, but at worst by over 10⁵ (in Ge). By the later, fuller set of those repeats, about one in nine distances between the minima, and one in seven Huang–Rhys factors, moved by 10% or more. Searching 26 crossings in all coordinates changed their barriers by about 20% of their mean, and lowered 5 by over 0.1 eV. In a small cell, VASP's HSE06 repeated 172 sums of the two relaxation energies to 0.3% of their mean in the wider gaps, and to 0.5% in the narrower. In one more it ended in another electronic state, and was 55% higher. A barrier that rests on an extended curve is rough. Searching 61 defects again, with three times the random moves, found a lower state at 7 of their 183 stable charges (4%).", "definitions": "Q is the mass-weighted distance along the straight line from the higher charge's minimum (x = 0) to the lower's (x = 1). A charge's relaxation energy is its energy at the other's structure above its own minimum. Its phonon energy is from the cell's curvature along Q about that minimum, and its Huang–Rhys factor counts the phonons in its relaxation. A barrier on the curves is the least classical energy at which the two states meet, with the carrier at its band's edge. Tunnelling or a crossing off the line can make a real activation energy far lower, and a repulsive centre's field adds to it. Marcus's is (released − λ)²/4λ, for the mean relaxation energy λ, where the two are within twofold. A capture is inverted if it releases more than the final charge's relaxation energy. Light's energies are vertical ones, between the level and that band's edge. They're given where they lie in the gap and both charges keep the carrier on the defect, and don't show that it glows. A width is at half height, for a Gaussian. It takes one vibration along the line for all those in the cell, and so is narrower than they would give wherever soft and stiff ones both take part. A cross-section is for direct capture by many phonons alone, into one final structure, and is the coefficient over √(3kT/m), with the density-of-states mass. It leaves out capture through excited or hydrogen-like states, other vibrations, Auger capture and light, so a real one can be far larger. The carrier is taken to be in its band, though many oxides trap holes by themselves. A host's atom between the sites, with an empty site beside it, has sometimes just swung aside by about 1 Å, with its bonds whole. A small v is a vacancy.", "notes_with_values_in_HSE06_unless_they_name_another_method": ["Some of these results are doubtful; see the notes after them."], "band_gap_eV": {"HSE06": 3.14, "DD-r²SCAN": 3.5, "HISS": 3.68, "r²SCAN": 2.61}, "level_above_valence_band_eV": {"HSE06": 1.32, "DD-r²SCAN": 1.45, "HISS": 1.53, "r²SCAN": 1.01}, "distance_between_the_minima_u½Å": {"HSE06": 1.31, "DD-r²SCAN": 1.3, "HISS": 1.6, "r²SCAN": 1.04}, "longest_move_of_an_atom_Å": {"HSE06": 0.22, "DD-r²SCAN": 0.23, "HISS": 0.4, "r²SCAN": 0.12}, "part_of_each_relaxation_energy_from_ions_beyond_the_cell_eV": 0.09, "states": [{"charge": -1, "net_spin_μB": 1, "structure_in_HSE06": "One H lies between the sites, with 3 Si at 1.80 to 2.04 Å, 1 Sc at 1.87 Å and 1 C at 2.05 Å. Those two atoms are 1.87 Å apart.", "relaxation_energy_eV": {"HSE06": 0.44, "DD-r²SCAN": 0.44, "HISS": 0.56, "r²SCAN": 0.32}, "phonon_energy_meV": {"HSE06": 43, "DD-r²SCAN": 44, "HISS": 42, "r²SCAN": 45}, "Huang_Rhys_factor": {"HSE06": 8.9, "DD-r²SCAN": 8.8, "HISS": 12.0, "r²SCAN": 5.9}}, {"charge": -2, "net_spin_μB": 0, "structure_in_HSE06": "One H lies between the sites, with 1 Sc at 1.83 Å and 3 Si at 1.83 to 1.85 Å. One Sc lies on a 4-fold site of Si, with 1 H at 1.83 Å and 4 C at 2.12 to 2.16 Å. Those two atoms are 1.83 Å apart.", "relaxation_energy_eV": {"HSE06": 0.68, "DD-r²SCAN": 0.72, "HISS": 1.15, "r²SCAN": 0.47}, "phonon_energy_meV": {"HSE06": 56, "DD-r²SCAN": 58, "HISS": 62, "r²SCAN": 55}, "Huang_Rhys_factor": {"HSE06": 11.0, "DD-r²SCAN": 12.0, "HISS": 18.0, "r²SCAN": 7.6}}], "electron_capture": {"reaction": "Sc_Si–H_i(-1) + e⁻ → Sc_Si–H_i(-2)", "centre": "repulsive", "energy_released_eV": {"HSE06": 1.82, "DD-r²SCAN": 2.06, "HISS": 2.15, "r²SCAN": 1.6}, "Marcus's_barrier_eV": {"HSE06": 0.71, "DD-r²SCAN": 0.94, "r²SCAN": 0.91}, "emitted_light_eV": {"HSE06": 1.14, "DD-r²SCAN": 1.34, "HISS": 1.0, "r²SCAN": 1.13}, "its_width_at_0_K_eV": {"HSE06": 0.51, "DD-r²SCAN": 0.54, "HISS": 0.7, "r²SCAN": 0.43}, "absorbed_light_that_frees_the_carrier_eV": {"HSE06": 2.26, "DD-r²SCAN": 2.5, "HISS": 2.71, "r²SCAN": 1.92}, "direct_multiphonon_cross_section_at_300_K_cm²": {"HSE06": 3.5e-20, "DD-r²SCAN": 5.3e-21, "HISS": 2.4e-18, "r²SCAN": 3.9e-21}, "its_range_among_the_hybrids_in_decades": 2.7, "in_HSE06": {"coupling_eV_per_u½Å": 0.037, "coupling_taken_at": "Sc_Si–H_i(-2)", "Sommerfeld_factor_at_300_K": 0.014, "coefficient_at_300_K_cm³_per_s": 6.9e-13, "cross_section_cm²": {"150 K": 2.7e-21, "450 K": 2.3e-19}, "its_activation_energy_near_300_K_eV": 0.11}}, "hole_capture": {"reaction": "Sc_Si–H_i(-2) + h⁺ → Sc_Si–H_i(-1)", "centre": "attractive", "energy_released_eV": {"HSE06": 1.32, "DD-r²SCAN": 1.45, "HISS": 1.53, "r²SCAN": 1.01}, "barrier_rests_on_an_extended_curve_in": "r²SCAN", "barrier_on_the_curves_eV": {"HSE06": "not found, as the level stops moving", "DD-r²SCAN": "not found, as the level stops moving", "HISS": "not found, as the level stops moving"}, "Marcus's_barrier_eV": {"HSE06": 0.26, "DD-r²SCAN": 0.32, "r²SCAN": 0.24}, "emitted_light_eV": {"HSE06": 0.88, "DD-r²SCAN": 1.0, "HISS": 0.97, "r²SCAN": 0.69}, "its_width_at_0_K_eV": {"HSE06": 0.33, "DD-r²SCAN": 0.33, "HISS": 0.33, "r²SCAN": 0.3}, "absorbed_light_that_frees_the_carrier_eV": {"HSE06": 2.0, "DD-r²SCAN": 2.16, "HISS": 2.68, "r²SCAN": 1.48}, "doubts_on_the_cross_section": "An attractive centre often captures much faster through its hydrogen-like states.", "direct_multiphonon_cross_section_at_300_K_cm²": {"r²SCAN": 8e-17}, "in_HSE06": {"coupling_eV_per_u½Å": 0.022, "coupling_taken_at": "Sc_Si–H_i(-1)", "Sommerfeld_factor_at_300_K": 27.0}}, "agreement_between_methods": {"the_level_lies": {"in the gap's lower half": "HSE06, DD-r²SCAN, HISS and r²SCAN"}, "the_electron's_capture_is": {"inverted": "HSE06, DD-r²SCAN, HISS and r²SCAN"}, "the_hole's_capture_is": {"inverted": "HSE06, DD-r²SCAN, HISS and r²SCAN"}, "range_of_λ_among_the_hybrids_as_percent_of_its_mean": 44}, "atoms_in_HSE06": {"orbital_that_takes_the_carrier": "By Löwdin's projections at x = 0.5 and one k-point, which can make like atoms differ, it has 27% on H1 (mostly s), 12% on C1 (mostly p), 8% on Sc1 (mostly d) and 7% on C2 (mostly p), and 5% on the half of the atoms that is furthest from the defect.", "columns": "atom | place at x = 0, in Å from the defect's middle | move to x = 1, in Å | moments at x = 0 and 1, in μB | Bader charges likewise", "nearest_atoms": ["Sc1 | -0.71 0.40 -0.45 | 0.09 -0.05 0.09 | 0.09 0.00 | 1.77 1.78", "H1 | 0.71 -0.40 0.45 | 0.14 -0.10 -0.13 | 0.19 0.00 | -0.30 -0.68", "Si1 | 0.88 -0.52 2.24 | -0.02 0.01 -0.09 | 0.04 0.00 | 2.87 2.86", "Si2 | 2.43 0.39 -0.30 | -0.05 -0.03 0.01 | 0.04 0.00 | 2.87 2.87", "Si3 | 0.86 -2.29 -0.30 | 0.00 0.05 0.01 | 0.04 0.00 | 2.87 2.87", "C1 | -0.66 0.37 1.76 | -0.04 0.03 0.04 | 0.15 0.00 | -2.62 -2.78", "C2 | -2.46 1.40 -1.03 | 0.05 -0.03 0.02 | 0.02 0.00 | -2.78 -2.81", "C3 | -0.69 -1.63 -1.02 | -0.01 -0.02 -0.02 | 0.03 0.00 | -2.75 -2.77", "C4 | 1.08 1.39 -1.02 | 0.01 0.03 -0.03 | 0.03 0.00 | -2.75 -2.78", "C5 | 2.44 0.38 1.61 | 0.01 0.01 0.01 | 0.03 0.00 | -2.83 -2.86", "C6 | 0.88 -2.31 1.61 | -0.01 -0.02 0.01 | 0.03 0.00 | -2.83 -2.86", "C7 | 2.42 -1.41 -0.94 | 0.03 -0.02 -0.03 | 0.02 0.00 | -2.84 -2.85", "C8 | -0.67 0.38 -3.40 | 0.01 0.00 -0.02 | 0.00 0.00 | -2.84 -2.85", "C9 | 0.89 -0.52 4.14 | -0.01 0.01 -0.03 | 0.01 0.00 | -2.87 -2.86", "C10 | 3.99 1.26 -0.92 | -0.01 -0.01 0.01 | 0.01 0.00 | -2.86 -2.85", "C11 | 0.89 -4.08 -0.92 | 0.00 0.01 0.00 | 0.01 0.00 | -2.86 -2.86"]}, "curves_in_HSE06": {"columns": "x | Q in u½Å | the cell's energy in eV above its own minimum, of Sc_Si–H_i(-1) | of Sc_Si–H_i(-2). Brackets mark a point that the curve leaves out, as one charge's electrons are changing their state there or before it, and a dash one that wasn't obtained.", "points": ["-2.85 | -3.73 | 2.321 | –", "-1.92 | -2.51 | 1.341 | (3.792)", "-1.24 | -1.62 | 0.593 | 2.576", "-0.61 | -0.80 | 0.145 | 1.448", "0.00 | 0.00 | 0.000 | 0.593", "0.25 | 0.33 | 0.024 | 0.340", "0.50 | 0.65 | 0.094 | 0.154", "0.75 | 0.98 | 0.206 | 0.039", "1.00 | 1.31 | 0.352 | 0.000", "1.48 | 1.93 | 0.701 | 0.148", "1.95 | 2.56 | (1.188) | 0.611", "2.43 | 3.18 | – | 1.410", "2.91 | 3.82 | – | 2.609"]}, "host_crystal": {"primitive_cell_Å": ["3.0779 0.0000 0.0000", "-1.5390 2.6655 0.0000", "0.0000 0.0000 10.0772"], "supercell_matrix": [[0, 4, 0], [2, -1, -1], [-5, -2, 0]], "nearest_image_Å": 12.3, "means_over_directions_in_r²SCAN": {"optical_permittivity": 6.64, "static_permittivity": 10.0, "mean_longitudinal_optical_phonon_meV": 121}, "masses_of_one_band_and_valley_in_HSE06": {"electron": {"density_of_states": 0.35, "harmonic_mean": 0.34}, "hole": {"density_of_states": 1.6, "harmonic_mean": 0.68}}}, "notes_on_the_results": {"notes_with_values_in_HSE06_unless_they_name_another_method": ["This Sc_Si–H_i(-1) lies 0.16 eV above the lowest that was found at that charge, and so is metastable. The level between the two charges' lowest states is at 1.48 eV from the valence band's edge.", "Sc_Si–H_i(-1) is never the lowest charge (a negative U), by at least 1.13 eV: 0 and -2 are equal at 2.61 eV from the valence band's edge.", "In HSE06, DD-r²SCAN and HISS the level stops moving along the line before it reaches the valence band. An excited state, which an extended curve may follow, or other motions could still take it there, so this doesn't show that holes are captured slowly.", "In DD-r²SCAN and HISS the carrier moves to other atoms on the way to the valence band, and the curves follow it. Its first orbital might still reach the band."]}, "run_times": ["HSE06 relaxation and search for lower electronic states in our DFT code, 4 runs (161 atoms): 24 to 33 s each on one H100.", "HSE06 in our DFT code: both charges' relaxations, the points of both curves, and the searches for lower electronic states (161 atoms): 201 s on one H100.", "HSE06 relaxation of the perfect supercell, and band edges in the primitive cell, in our DFT code (160 atoms): 14 s on one H200.", "HSE06 electron–phonon couplings with the band edges in our DFT code (161 atoms): 145 s on one H100.", "DD-r²SCAN in our DFT code: both charges' relaxations, the points of both curves, and the searches for lower electronic states (161 atoms): 246 s on one H100.", "DD-r²SCAN relaxation of the perfect supercell, and band edges in the primitive cell, in our DFT code (160 atoms): 15 s on one H200.", "HISS in our DFT code: both charges' relaxations, the points of both curves, and the searches for lower electronic states (161 atoms): 217 s on one H100.", "HISS relaxation of the perfect supercell, and band edges in the primitive cell, in our DFT code (160 atoms): 38 s on one H200.", "r²SCAN in our DFT code: both charges' relaxations, the points of both curves, and the searches for lower electronic states (161 atoms): 1,121 s on 32 vCPUs (AMD EPYC 9755).", "r²SCAN relaxation of the perfect supercell, and band edges in the primitive cell, in our DFT code (160 atoms): 17 s on 32 vCPUs (AMD EPYC)."]}